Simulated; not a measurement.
{"formula": "MgMnCo2C", "space_group": "P4/mmm", "property": "altermagnetism and spin splitting", "method": {"name": "r²SCAN", "program": "dft", "known_error": "Its classing of a given order agreed with a second analysis for all 137 antiferromagnets in our tests, so it is as sure as the calculated order and structure."}, "notes": ["The remaining notes are on the crystal's structure and ground state.", "r²SCAN puts the magnetic metals Cr, Fe and Co too low in energy beside many of their compounds, so one that has been made can seem unstable, most of all where that element is among its competing phases.", "r²SCAN can give a metal moments that are too large, or that the real one lacks, and can choose the wrong order."], "caution": "The crystal's structure or ground state is in some doubt; see the notes after the results.", "structure": {"cell": {"a": 3.861, "c": 3.918}, "sites": [["Mg", "1a", 0, 0, 0], ["Mn", "1c", 0.5, 0.5, 0], ["Co", "2e", 0, 0.5, 0.5], ["C", "1d", 0.5, 0.5, 0.5]], "relaxed_in": "r²SCAN", "starting_structure": "a calculated one from the Alexandria database"}, "values": {"is_altermagnet": false, "largest_spin_moment_within_a_sphere_μB": 2.78}, "ground_state": {"method": "r²SCAN", "program": "dft", "energy_above_hull_meV_per_atom": 115, "magnetic_order": "antiferromagnetic"}, "notes_on_the_results": {"notes": ["In the calculated order, spins are opposed in half of the Co–Co pairs at 2.73 Å and in half of the Co–Mn pairs at 2.75 Å. The real crystal's pattern can be another.", "It isn't an altermagnet, since a translation takes one spin's atoms to the other's, which makes the two spins' bands the same at every k-point. None of the orders that were searched is one.", "The remaining notes are on the crystal's structure and ground state.", "In its magnetic order, a distortion strains the crystal by up to 1.6%, which is averaged out in the structure that is given."]}}